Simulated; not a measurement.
{"compound": "Mn(tmeda)(C4H14NSi2)2", "formula": "C14H44MnN4Si4", "g_per_mol": 435.8, "ligands_with_charges_guessed_from_their_bond_lengths": {"tmeda": "CN(C)CCN(C)C, bound by 2 N", "C4H14NSi2": "C[SiH](C)[N-][SiH](C)C, bound by 1 N"}, "crystal": "The start is a measured structure (at 103 K, König et al., 2014, doi:10.1021/ic5002682; COD 4338222). As it's used here, it's in P2_1/c and is made of molecules, with 4 C14H44MnN4Si4 in a primitive cell.", "method": "Plane-wave PAW DFT in VASP 6.6.1, at 520 eV, without spin–orbit coupling. rev-vdW-DF2 relaxed the crystal, with its cell and in its starting symmetry unless a mode at Γ proved clearly unstable, and the free molecule. r²SCAN-D4, r²SCAN+rVV10 and, in all but the dearest crystals, PBE0-D4 are single points on those structures. The compound is taken to stay this crystal and to evaporate whole: melting, other crystal forms, the loss of a ligand and decomposition weren't calculated, so a value doesn't show that it can be sublimed. Each molecule is in a cube that keeps it over 9 Å from its images, with a dipole correction. The crystal's k-mesh is 2×1×1 for its energies, in a primitive cell of 11.0×14.8×15.3 Å, and repeats over at least 10.5 Å for its relaxation. PBE0's exact exchange is cut off at 7 Å in both phases. No larger or smaller molecule was tried in the vapour. Its vibrations weren't calculated, so it has no vapour pressure, and the crystal's stability is untested.", "known_errors": ["In a check against measurements, rev-vdW-DF2 met our marks for enthalpies and temperatures, but missed our mark for changes between like compounds. They're mostly halides, carbonyls, cyclopentadienyls and β-diketonates, with no amide or alkoxide. Some vibrations, single points and gases' shapes were redone after its first scores.", "On 69 measured crystals the enthalpy's mean error was 13% in rev-vdW-DF2, 13% in r²SCAN-D4, 19% in r²SCAN+rVV10 and 11% in PBE0-D4, with biases of +8%, +3%, +17% and +3%. Part of that is the measurements', as two of one compound differ by 13% on average, in the 39 that have several. In rev-vdW-DF2 the change between 92 like pairs was off by 14 kJ/mol (81% of its mean size), with the right sign in 40 of the 53 changes of 10 kJ/mol or more.", "On 29, the kelvins at which a measured pressure is reached were off by 8%, 12%, 8% and 12%, in that order of methods, and the pressures by a mean 1.0, 1.6, 1.0 and 1.7 powers of ten. For the 16 metal-organics, hypothetical packings included, log10 of the calculated pressure over the measured one averaged +1.2, +1.9, +0.1 and +2.4, and 9 M(acac)3's entropies of sublimation were 12 to 20% too high, which r²SCAN+rVV10's high enthalpies offset.", "Hypothetical packings were off by 24% in 25 enthalpies and 15% in 6 temperatures, in rev-vdW-DF2. The worst temperature, ZrBr4's, was off by -44%.", "A second DFT program, our DFT code, repeated 44 early crystals' static energies on the same structures. It differed by a mean 1.5% in r²SCAN+rVV10, but was always lower in rev-vdW-DF2: by 4 to 7% for compounds with carbon, and by up to 18% for halides.", "In small crystals, 680 eV (six tested) or finer grids (five) moved the static energies by 0.6% at most. Another 3 Å on the least vacuum and the mesh's least repeat (eleven) moved them by up to 0.3%, or 2% in SbI3. A larger cell for the vibrations moved six crystals' entropies by up to 1.6%, and their lowest optical modes by up to 7%, but in 39 whose first cell had forces of over 0.04 eV/Å it moved the entropy by up to 6%, and in 17 of those a low mode by 10 to 58%. ", "For a random 30 early molecules of over 35 atoms, a longer search of the gas's shapes, from another seed, gained at most 0.6 kJ/mol (0.3% of the static energy). "], "spin": {"net_unpaired_electrons": "5", "about": "The lowest that was found in r²SCAN, for the molecule in its starting shape. It's held in both phases, with the crystal's molecules parallel.", "others_in_kJ_per_mol_above_it": {"3": 170, "1": 229}}, "sublimation": [{"change": "Mn(tmeda)(C4H14NSi2)2, crystal → Mn(tmeda)(C4H14NSi2)2, gas", "static_energy_kJ_per_mol": {"rev-vdW-DF2": 146.9, "r²SCAN-D4": 130.2, "r²SCAN+rVV10": 146.3, "PBE0-D4": 126.2, "range": "20.7 kJ/mol, 15% of their mean size"}, "enthalpy_at_298_K_kJ_per_mol_guessed_as_2RT_less": {"rev-vdW-DF2": 142.0, "r²SCAN-D4": 125.3, "r²SCAN+rVV10": 141.4, "PBE0-D4": 121.2, "range": "20.8 kJ/mol, 16% of their mean size"}}], "parts_of_the_first_static_energy_kJ_per_mol": {"parting_the_rigid_molecules_in_rev-vdW-DF2": 151.0, "their_relaxing_in_the_gas_in_rev-vdW-DF2": -4.1, "the_D4_term_of_r²SCAN-D4": 85.7, "the_D4_term_of_PBE0-D4": 132.9}, "in_rev-vdW-DF2": {"mean_bonds_Å": {"measured": {"Mn–N": 2.172}, "relaxed_crystal": {"Mn–N": 2.157}, "gas": {"Mn–N": 2.169}}, "crystal": {"density_g_per_cm3": 1.168, "short_contacts_between_molecules_Å": {"C···C": 3.26, "H···H": 2.16, "C···H": 2.87}, "space_group": "P2_1/c", "hall_symbol": "-P 2ybc", "cell_Å_and_degrees": [10.969, 15.324, 17.564, 90.0, 122.903, 90.0], "fractional_sites": "Mn 0.2362 0.8057 0.2849; Si 0.8908 0.7630 0.1934; Si 0.0436 0.7269 0.0943; Si 0.2881 0.9743 0.1965; Si 0.5411 0.8564 0.3118; N 0.0399 0.7622 0.1858; N 0.3646 0.8866 0.2685; N 0.2604 0.8589 0.4146; N 0.3319 0.6834 0.3759; C 0.3856 0.9191 0.4582; C 0.1333 0.9066 0.4010; C 0.2138 0.6205 0.3514; C 0.4469 0.6374 0.3724; C 0.2898 0.7814 0.4729; C 0.3925 0.7176 0.4689; C 0.7862 0.8689 0.1534; C 0.7598 0.6703 0.1318; C 0.9926 0.6085 0.0647; C 0.9252 0.7931 0.9878; C 0.2772 0.9587 0.0860; C 0.0995 0.9990 0.1683; C 0.5593 0.7676 0.2442; C 0.6648 0.9484 0.3231; H 0.3608 0.9761 0.4141; H 0.4079 0.9407 0.5250; H 0.4828 0.8876 0.4678; H 0.1561 0.9333 0.4661; H 0.0388 0.8630 0.3719; H 0.1082 0.9615 0.3544; H 0.1710 0.5960 0.2826; H 0.1239 0.6519 0.3515; H 0.2551 0.5650 0.3997; H 0.5383 0.6817 0.3924; H 0.4032 0.6142 0.3029; H 0.4870 0.5802 0.4186; H 0.1851 0.7497 0.4496; H 0.3363 0.8017 0.5442; H 0.4964 0.7497 0.4908; H 0.4168 0.6629 0.5165; H 0.8563 0.9247 0.1921; H 0.6930 0.8688 0.1612; H 0.7451 0.8804 0.0812; H 0.7112 0.6739 0.0580; H 0.6720 0.6712 0.1448; H 0.8157 0.6070 0.1554; H 0.0581 0.5660 0.1242; H 0.0112 0.5870 0.0119; H 0.8771 0.5973 0.0384; H 0.8101 0.7881 0.9658; H 0.9553 0.8627 0.9990; H 0.9325 0.7700 0.9308; H 0.3866 0.9497 0.0986; H 0.2128 0.9001 0.0503; H 0.2267 0.0153 0.0403; H 0.0245 0.9442 0.1326; H 0.0566 0.0574 0.1246; H 0.0990 0.0128 0.2297; H 0.4896 0.7110 0.2331; H 0.6721 0.7441 0.2775; H 0.5257 0.7933 0.1768; H 0.6336 0.9736 0.2559; H 0.7775 0.9245 0.3571; H 0.6634 0.0037 0.3628; H 0.9388 0.7526 0.2916; H 0.1982 0.7350 0.1187; H 0.3773 0.0560 0.2392; H 0.6054 0.8206 0.4067"}, "gas": {"Mn(tmeda)(C4H14NSi2)2": {"search": "The learned potential OrbMol-v2 relaxed 64 shaken starts, with any groups turned, and no other isomer tried. DFT relaxed the shape that it has in the crystal's start, and the potential's lowest. The second ended lower, by 0.3 kJ/mol.", "ligand_atoms_at_bonding_distance": "Mn has 4 N", "dipole_D_in_r²SCAN": 6.15, "structure_Å": "Mn 0.201 0.166 -0.282; Si -1.678 -1.645 -2.224; Si -2.903 -0.371 0.195; Si 0.998 -1.209 2.479; Si 1.722 1.681 2.162; N -1.542 -0.654 -0.827; N 1.038 0.236 1.535; N 2.083 -0.226 -1.606; N 0.186 2.107 -1.580; C 3.302 0.021 -0.808; C 2.166 -1.587 -2.169; C -0.867 1.998 -2.610; C -0.036 3.353 -0.820; C 1.964 0.763 -2.703; C 1.529 2.134 -2.202; C -1.226 -3.454 -1.932; C -3.376 -1.610 -3.043; C -3.426 -1.893 1.182; C -2.591 1.043 1.402; C -0.212 -1.123 3.926; C 0.571 -2.718 1.434; C 0.473 2.830 2.989; C 3.136 1.411 3.379; H 3.346 -0.704 0.016; H 4.204 -0.085 -1.444; H 3.282 1.023 -0.365; H 1.273 -1.798 -2.771; H 2.227 -2.315 -1.349; H 3.068 -1.697 -2.805; H -1.848 1.946 -2.119; H -0.744 1.081 -3.198; H -0.837 2.877 -3.285; H -0.007 4.235 -1.492; H 0.735 3.463 -0.048; H -1.024 3.313 -0.340; H 1.231 0.369 -3.424; H 2.931 0.861 -3.240; H 2.237 2.506 -1.445; H 1.548 2.853 -3.049; H -0.222 -3.570 -1.497; H -1.258 -4.022 -2.877; H -1.940 -3.922 -1.233; H -3.690 -0.584 -3.290; H -4.152 -2.045 -2.394; H -3.350 -2.195 -3.977; H -3.672 -2.735 0.514; H -4.320 -1.680 1.792; H -2.625 -2.230 1.859; H -1.693 0.878 2.018; H -2.470 2.004 0.876; H -3.456 1.151 2.080; H 0.031 -0.284 4.599; H -1.247 -0.981 3.578; H -0.178 -2.050 4.523; H 0.492 -3.608 2.081; H 1.356 -2.928 0.688; H -0.383 -2.600 0.897; H -0.369 3.080 2.326; H 0.956 3.771 3.302; H 0.048 2.353 3.889; H 2.793 0.918 4.303; H 3.576 2.382 3.660; H 3.933 0.785 2.948; H -0.708 -1.146 -3.277; H -4.107 0.038 -0.619; H 2.355 -1.491 3.080; H 2.317 2.480 1.018"}}}, "run_times": ["r²SCAN single point on a molecule, to choose its spin, in VASP, 3 runs (67 atoms): 87 to 161 s each on 32 vCPUs (AMD EPYC, Intel Xeon).", "rev-vdW-DF2 relaxation of a crystal and its cell in VASP (268 atoms): 2,086 s on 32 vCPUs (AMD EPYC).", "single points on a crystal, up to r²SCAN+rVV10, in VASP (268 atoms): 1,355 s on 32 vCPUs (Intel Xeon).", "single points on a crystal, up to PBE0, in VASP (268 atoms): 8,514 s on 32 vCPUs (Intel Xeon).", "rev-vdW-DF2 single point on a molecule in its crystal's shape, in VASP (67 atoms): 2,442 s on 32 vCPUs (AMD EPYC).", "a search of a molecule's shapes, with the learned potential OrbMol-v2 (67 atoms): 426 s on 8 vCPUs (AMD EPYC).", "rev-vdW-DF2 relaxation of a molecule in VASP, 2 runs (67 atoms): 576 to 1,443 s each on 32 vCPUs (AMD EPYC, Intel Xeon).", "single points on a molecule, up to r²SCAN+rVV10, in VASP (67 atoms): 2,956 s on 32 vCPUs (AMD EPYC).", "single points on a molecule, up to PBE0, in VASP (67 atoms): 3,442 s on 32 vCPUs (AMD EPYC)."]}